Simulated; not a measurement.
{"formula": "Rb2CuAuO4", "space_group": "Amm2", "property": "effective masses", "method": {"name": "r²SCAN without spin–orbit coupling or phonons, as the bare bands' conductivity masses, averaged over each edge's carriers at 300 K", "program": "The DFT code and BoltzTraP2 26.3.1", "known_error": "We have no test on the edges of a gap that may lie between d levels, whose masses depend strongly on the functional."}, "notes": ["A carrier's mass is the harmonic mean over directions.", "The distance to the next band is the least at one k-point, among the states within 0.1 eV of the edge.", "Spin–orbit coupling on its heavy atoms can change the masses markedly.", "Coordinates of k are in the reciprocal axes of the conventional cell.", "The remaining notes are on the crystal's structure and ground state.", "r²SCAN binds monovalent Cu in oxides too weakly against divalent Cu and the metal, by about 0.1 eV for each Cu atom in our test against measurement. So it makes Cu₂O unstable against CuO and Cu, though the real one is stable.", "r²SCAN puts Cu's and Ag's filled d levels too high, so such a compound's gap is typically 0.8 to 1.5 eV too narrow, and can close."], "caution": "Some of these results are doubtful; see the notes after them.", "values": {"electron_mass_mₑ": 2.1, "electron_masses_by_direction_mₑ": {"along a": 0.96, "along c": 4.1, "along b": 6.1}, "electron_density_of_states_mass_mₑ": 2.5, "effective_density_of_conduction_states_at_300_K_per_cm3": 9.7e+19, "conduction_bottom_at": "zone-boundary point k = (0.5, 0, 1)", "distance_to_the_next_conduction_band_eV": 1.22, "hole_mass_mₑ": 2.5, "hole_masses_by_direction_mₑ": {"along a": 0.91, "along c": 19, "along b": 19}, "hole_density_of_states_mass_mₑ": 7.6, "effective_density_of_valence_states_at_300_K_per_cm3": 5.3e+20, "valence_top_at": "near k = (0, 0.39, 0)", "distance_to_the_next_valence_band_eV": 0.1}, "structure": {"cell": {"a": 5.752, "b": 4.782, "c": 12.036}, "sites": [["Rb", "2a", 0, 0, 0], ["Rb", "2b", 0.5, 0, 0.3913], ["Cu", "2a", 0, 0, 0.6953], ["Au", "2b", 0.5, 0, 0.6907], ["O", "4c", 0.2257, 0, 0.5884], ["O", "4c", 0.2343, 0, 0.798]], "relaxed_in": "r²SCAN", "starting_structure": "a calculated one from the Open Quantum Materials Database"}, "ground_state": {"method": "r²SCAN", "program": "dft", "energy_above_hull_meV_per_atom": 12, "magnetic_order": "none"}, "notes_on_the_results": {"notes": ["The gap of these bands, 0.97 eV, is well under HSE06's with spin–orbit coupling, 2.40, but HSE06 can overstate the gaps of such compounds, so either may be the nearer."]}, "run_times": {"this_property": ["r²SCAN single point with band energies, 2 runs (8 atoms, 160 k-points): 22 s (bands at 1 k-point) and 31 s (bands at 70 k-points) on 4 vCPUs (Intel Xeon).", "r²SCAN single point with band energies, 4 runs (8 atoms, 160 k-points): from 16 s (bands at 290 k-points) to 27 s (bands at 320 k-points) on 16 vCPUs (Intel Xeon), summing to 87 s.", "BoltzTraP2, band interpolation and Boltzmann transport (8 atoms, 3 bands, 574 irreducible k-points): 5 s on 4 vCPUs (AMD EPYC).", "Together these used 27 vCPU-minutes."]}}